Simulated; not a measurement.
{"property": "XPS core-level shifts at a defect", "host": "monoclinic ZrO₂", "formula": "ZrO2", "space_group": "P2_1/c", "defect": "Sc on a site of Zr", "symbol": "Sc_Zr(-1)", "charge": -1, "series": ["Core-level shifts of the host's atoms around a guest on a site of Zr in monoclinic ZrO₂"], "method": "Every value is calculated by DFT, and not measured, in the plane-wave PAW program VASP 6.6.1. The cell has 144 sites, on a lattice from r²SCAN in our DFT code, with one mean-value k-point, a cutoff of 410 eV and the PAW files O, Sc_sv and Zr_sv. The start is the lowest state of this charge in an earlier search of many sites, shapes and spins, in r²SCAN and HSE06. Its relaxation is in the meta-GGA r²SCAN, as a closed shell. That state's bonds, charges and core levels are used to choose at most three atoms, within 5.5 Å of the defect. On that structure, r²SCAN, the screened hybrid HSE06 and the GGA PBEsol give each one's binding energy as the difference of two total energies (ΔSCF), without and with a whole core hole. Its electron leaves the cell, the valence electrons relax, and the atoms and the other core electrons are held. The hole has no spin, and there is no spin–orbit coupling. Such an energy holds a constant of the PAW file, so only its shift is given, from a reference in the same supercell. Our own code aligns each cell with the perfect one by its far atoms' core levels, and takes out the potential of a charged defect's images, as Kumagai and Oba's point charges (Phys. Rev. B 89, 195205) in the crystal's calculated static permittivity. Bader charges are from critic2, with the smooth valence density summed in the whole density's basins, so they can differ from all-electron ones. The warm-ups start from neutral atoms' density, which in a charged cell draws a harmless warning from VASP's mixer (BRMIX).", "definitions": "A positive shift is to a higher binding energy. It's that between two peaks of one sample, with one Fermi level, in the limit of few defects. A defect that moves the Fermi level also moves all the peaks together, which isn't counted. A charged defect's own potential is counted, with no screening by free carriers or by a nearby defect of the other sign. The initial-state part is from the Kohn–Sham core level in the ground state, and the screening part is the rest, which is negative where the electrons screen the hole better than at the reference. The final state is the one that an SCF with a closed shell reached, and there are no satellites, widths or intensities. Few atoms lie beside a dilute defect, so a shift doesn't show that its peak could be seen. A small v is a vacancy.", "lab_check": "This method missed its lab check, whose mark was a mean miss of 25%. On 36 shifts of a host's atom with one or two known bonds changed, r²SCAN's mean miss was 0.63 eV, or 56% of the measured shifts' mean size (59% in HSE06 and 52% in PBEsol). Of the 34 that were measured at 0.3 eV or more, it gave 33 the right sign and 1 almost no shift, but it gave the smaller shift of Si–H in silicon the wrong sign. All are lines of O, C, Si, Ge or As, so no metal's line was checked, and none was measured at a lone defect in a bulk crystal. They are of the same bond at a surface, at an interface or in a film, where its strain, screening and charge differ. Our shift was too large in 13 of the 14 where our defect was charged (mostly O–H), and too small in 15 of the 22 where it was neutral. On 6 shifts between two forms of a guest, mostly in heavily doped or implanted samples, r²SCAN's mean miss was 2.55 eV (89%), with every sign right. Most of that miss is from two shifts in SiO₂ between forms of opposite charge, which it made about 2.5 times too large.", "known_error": "In our tests in r²SCAN, a cell about twice as large moved 35 shifts at 16 charged defects by a mean 0.02 eV (1.5% of their mean size) and at most 0.08, and 12 shifts at 6 neutral ones by a mean 0.04 eV (6%) and at most 0.15, at a deep defect in silicon. A cutoff of 600 eV with harder PAW files for the light elements moved 20 shifts by a mean 0.01 eV (0.7%). Like atoms' core levels in the perfect cells differ by up to 0.04 eV, and mostly by under 0.01, so a shift of under 0.1 eV means little. Searching 61 defects again, with three times the random moves, found a lower state at 7 of their 183 stable charges (4%).", "notes": ["Sc's own line isn't given, as this defect is the reference for Sc's other forms in this crystal."], "lines": [{"line": "O 1s", "atom": "O2", "which": "the O whose bonds the defect changes most, or one of several such, which is on or near a site of its own, 2.1 Å from the nearest part of the defect", "neighbours_in_r²SCAN": "2 Zr at 2.03 to 2.12 Å and 1 Sc at 2.07 Å", "Bader_charge_in_r²SCAN_e": -1.3, "against": "the line of O on the same kind of site in the perfect crystal", "shift_eV": {"r²SCAN": -0.47, "HSE06": -0.49, "PBEsol": -0.45}, "shift_from_the_mean_line_of_all_its_sites_eV": {"r²SCAN": -0.69, "HSE06": -0.74, "PBEsol": -0.67}, "agreement_between_methods": "The three methods agree on the sign. They span 0.04 eV, or 9% of their mean size.", "parts_in_r²SCAN_eV": {"initial_state": -0.46, "screening": -0.01}, "alignment_and_images_included_in_r²SCAN_eV": -0.23, "reference_sites_in_r²SCAN": [{"share": 0.5, "neighbours": "4 Zr at 2.15 to 2.27 Å", "Bader_charge_e": -1.36, "shift_from_the_mean_eV": 0.22}, {"is_this_atom's": true, "share": 0.5, "neighbours": "3 Zr at 2.05 to 2.16 Å", "Bader_charge_e": -1.3, "shift_from_the_mean_eV": -0.22}]}, {"line": "Zr 3d", "atom": "Zr17", "which": "of the Zr at and around the defect, the one with the largest initial-state shift, which is on or near a site of its own, 3.9 Å from the nearest part of the defect", "neighbours_in_r²SCAN": "7 O at 2.01 to 2.30 Å", "Bader_charge_in_r²SCAN_e": 2.65, "against": "the line of Zr in the perfect crystal", "shift_eV": {"r²SCAN": -0.25, "HSE06": -0.26, "PBEsol": -0.24}, "agreement_between_methods": "The three methods agree on the sign. They span 0.02 eV, or 8% of their mean size.", "parts_in_r²SCAN_eV": {"initial_state": -0.25, "screening": 0.0}, "alignment_and_images_included_in_r²SCAN_eV": -0.22, "reference_sites_in_r²SCAN": [{"neighbours": "7 O at 2.05 to 2.27 Å", "Bader_charge_e": 2.66}]}], "structure_in_r²SCAN": {"shape": "One Sc lies on a 7-fold site of Zr, with 7 O at 2.07 to 2.33 Å.", "largest_force_eV_per_Å": 0.03, "triplet_above_the_closed_shell_at_this_structure_and_k_point_eV": 4.25, "nearest_and_most_shifted_atoms": {"columns": "atom, x, y and z (Å from the defect's middle), Bader charge (e), and initial-state shift (eV; O 1s and Zr 3d) from its own site in the perfect crystal, or for one of the defect's own atoms from its reference", "rows": ["Sc1 0.000 0.000 0.000 +2.11 –", "O2 1.183 1.521 -0.757 -1.30 -0.46", "O3 1.721 -1.116 0.296 -1.29 -0.40", "O4 0.765 0.699 1.898 -1.29 -0.36", "O5 -0.694 -1.489 -1.440 -1.36 -0.40", "O6 -1.608 1.139 0.989 -1.36 -0.41", "O7 -1.133 -1.572 1.215 -1.35 -0.30", "O8 -1.185 1.087 -1.683 -1.35 -0.40", "Zr9 2.446 -0.427 2.170 +2.65 -0.24", "Zr10 -0.441 2.164 2.592 +2.65 -0.24", "Zr11 0.415 2.165 -2.626 +2.65 -0.24", "Zr12 -2.235 -2.581 -0.434 +2.65 -0.21", "Zr13 -2.231 2.594 -0.426 +2.66 -0.19", "Zr14 -2.664 -0.419 2.181 +2.66 -0.18", "Zr15 -1.811 -0.421 -3.042 +2.65 -0.22", "O16 -3.465 -1.107 0.294 -1.30 -0.18", "Zr17 2.889 -2.585 -0.432 +2.65 -0.25"]}, "primitive_cell_Å": ["5.1534 0.0000 -0.0098", "0.0000 5.2249 0.0000", "-0.8617 0.0000 5.2606"], "supercell_matrix": [[-1, -2, -1], [1, -2, 1], [-2, 1, 1]], "nearest_image_Å": 12.5}, "run_times": ["r²SCAN relaxation in VASP, with core levels and a triplet's single point (144 atoms): 731 s on 16 vCPUs (AMD EPYC).", "r²SCAN relaxation of the perfect cell in VASP, with core levels and Bader charges (144 atoms): 405 s on 16 vCPUs (AMD EPYC).", "r²SCAN single point in VASP, and its Bader charges in critic2, 2 runs (144 atoms): 242 to 312 s each on 16 vCPUs (AMD EPYC, Intel Xeon).", "r²SCAN single points without a core hole and with each, in VASP, from a semilocal warm-up, 3 runs (144 atoms): 577 to 749 s each on 16 vCPUs (AMD EPYC).", "HSE06 single point without a core hole, in VASP, from a semilocal warm-up, 2 runs (144 atoms): 1,351 to 1,444 s each on 16 vCPUs (AMD EPYC).", "HSE06 single point with a core hole, in VASP, from a semilocal warm-up, 5 runs (144 atoms): 1,014 to 1,271 s each on 16 vCPUs (AMD EPYC).", "PBEsol single points without a core hole and with each, in VASP, from a semilocal warm-up, 3 runs (144 atoms): 239 to 523 s each on 16 vCPUs (AMD EPYC).", "PBEsol single point without a core hole, in VASP, from a semilocal warm-up (144 atoms): 140 s on 16 vCPUs (AMD EPYC)."]}